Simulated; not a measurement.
{"formula": "Sr3CaFe4O12", "space_group": "Amm2", "property": "orbital make-up of the electronic states", "method": {"name": "r²SCAN+U (U = 2.5 eV on Fe), with Löwdin's projections of the states", "program": "our DFT code", "known_error": "In our tests on eleven compounds of Cr to Ni, VASP's U, which acts on other orbitals than our DFT code's, gave the d states 1 to 9 points more of the valence edge, in one made the lowest empty state another band's, and moved the d states' centre up by up to 0.4 eV and the anion's p down by up to 0.6 in the five where those were compared, while another choice of orbitals often changes a share by 10 to 60% of itself."}, "notes": ["Our DFT code projects the states on free atoms' orbitals, made orthogonal by Löwdin's method, and our own script averages over energy, so counts and shares are approximate.", "A shell's centre is the mean energy of the middle 80% of its filled states, over all its element's atoms, and its marks are the means around their 10% and 90% points. Its count includes its share of the bonds, so a formally empty shell has one too.", "What a shell has below the lowest energy that is counted, as in the 2s bands of N, O and F, is left out, so its count can be short.", "Energies are from the Fermi level, and states are counted down to −12 eV. A shell may have gaps between its marks, so its centre is a mean and needn't be a level. Weight in a distant band can pull a mark far out, and the centre too.", "The U lowers the filled states of the shell that it acts on and raises the empty ones, so these figures depend on its size.", "Densities of states are of both spins, and are converged to about 5%, except beside narrow peaks and in dips. Those at the Fermi level are averaged over about 0.1 eV, so beside a steep edge they take in its tail.", "The rest of the states lies in shells that aren't named, such as most elements' outer s, or in no orbital, as between the atoms. Most metals' empty p shells aren't projected on, so their neighbours' counts and shares take in part of that weight.", "The empty d shells of Sr and Ca are projected on for the shares, and not for the counts.", "The d shells of Sr and Ca are wide enough to take in part of the neighbours' states, so their weight at the Fermi level can be too high.", "The remaining notes are on the crystal's structure and ground state.", "r²SCAN+U can choose the wrong magnetic order, or give one to a crystal that really has none."], "caution": "The crystal's structure or ground state is in some doubt; see the notes after the results.", "values": {"filled_shells": {"Fe 3d": {"electrons_per_atom": 5.6, "centre_eV": -6.1, "lower_mark_eV": -7.5, "upper_mark_eV": -2.4}, "O 2p": {"electrons_per_atom": 5.1, "centre_eV": -2.69, "lower_mark_eV": -5.7, "upper_mark_eV": -0.9}}, "states_at_the_fermi_level_per_eV_per_atom": 0.12, "mean_states_per_eV_per_atom_in_ranges_from_the_fermi_level": {"−1.5 to 0 eV": 0.6, "−0.3 to 0 eV": 0.13, "0 to 0.3 eV": 0.1, "0 to 1.5 eV": 0.15}, "shares_at_the_fermi_level_percent": {"O 2p": 74, "Fe 3d": 21, "the rest": 5}, "states_at_the_fermi_level_per_eV_per_atom_of_its_element": {"Sr 4d": 0.002, "Ca 3d": 0.003, "Fe 3d": 0.12, "O 2p": 0.14}}, "structure": {"cell": {"a": 7.655, "b": 7.648, "c": 7.69}, "sites": [["Sr", "2a", 0, 0, 0.0018], ["Sr", "2a", 0, 0, 0.5], ["Sr", "2b", 0.5, 0, 0.5038], ["Ca", "2b", 0.5, 0, 0.0079], ["Fe", "8f", 0.2518, 0.25, 0.7528], ["O", "4c", 0.2315, 0, 0.2484], ["O", "4c", 0.2771, 0, 0.7633], ["O", "4d", 0, 0.2301, 0.7519], ["O", "4e", 0.5, 0.2238, 0.2462], ["O", "8f", 0.2529, 0.2464, 0.5026]], "relaxed_in": "r²SCAN+U (U = 2.5 eV on Fe)", "starting_structure": "a calculated one from the Alexandria database"}, "ground_state": {"method": "r²SCAN+U", "program": "our DFT code", "energy_above_hull_meV_per_atom": 12, "magnetic_order": "ferromagnetic"}, "notes_on_the_results": {"notes": ["Within 1.5 eV of the Fermi level the density of states, per eV and atom and averaged over about 0.1 eV, is highest (1.17) at −1.45 eV. It stays above half of that from −2.98 to −0.73 eV, which reaches beyond those 1.5 eV. Within 1.5 eV of the Fermi level it is lowest (0.089) at +0.85 eV.", "The remaining notes are on the crystal's structure and ground state.", "The electrons with a U may settle in several states, and this is the lowest that a search found in this cell.", "The crystal comes out as a metal with its U, which suits insulators: a U favours moments, and an order of charges or orbitals that would open a gap can be missed."]}, "run_times": {"this_property": ["Our DFT code, r²SCAN+U single point with density of states, 2 runs (20 atoms, 245 k-points, 1,296-point k-mesh for the density of states, spin-polarised): 2.8 to 3.1 min each on 16 vCPUs (AMD EPYC).", "Of these, the runs added for the analysis of the shells (methods run: r²SCAN+U) used 45 vCPU-minutes.", "Of these, the runs added for the analysis of the Fermi level (methods run: r²SCAN+U) used 50 vCPU-minutes.", "A calculation may also rest on runs that weren't added for it."]}}